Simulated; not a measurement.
{"formula": "Pm2O3", "space_group": "P-3m1", "property": "phonon spectrum", "method": {"name": "harmonic phonons by finite displacements in r²SCAN", "program": "Our DFT code for the forces and phonopy 4.13 for the dynamical matrices, with our own scripts for the force constants, their interpolation and the sums", "known_error": "In our tests of r²SCAN on insulators without moments, the highest optical frequency at Γ, without any longitudinal shift, was typically 1.3% from the measured one (91 crystals) and the entropy at 298 K 1.2% (62), with nine in ten within about 6 and 4%, but one soft polar mode was 30% too low. Those tests had phonopy's usual interpolation, and not this one, which hasn't been tested against measurement. It's least sure for the softest sound waves, which it can make too stiff or too soft, and so for the displacements, above all in layers, chains or molecules."}, "notes": ["The force constants are from frozen waves at 14 distinct wavevectors, on a superlattice that is at least 17 Å across.", "The LO–TO splitting is from Born charges and ε∞ found by perturbation theory in our DFT code with r²SCAN.", "The optical frequencies at Γ are without the shift of the longitudinal modes.", "The sums over the modes are given whether or not the crystal survives to each temperature, and leave out anharmonicity and thermal expansion.", "The sums also lack the part of the 4f electrons that are held in the core.", "An instability between the calculated wavevectors could be missed, as could a weak one to a uniform strain.", "The Debye temperature is that of a Debye spectrum with the same mean frequency, and can lie far from the usual one, which rests on the sound waves.", "Our tests of these vibrations against measurement had no crystal with a partly filled 4f shell in the core.", "The remaining notes are on the crystal's structure and ground state.", "A real form can lie above another if it is made at high pressure or temperature. DFT can also misrank two forms, as r²SCAN puts rutile above anatase, and hcp Co above bcc.", "Pm is calculated as trivalent, with its 4f electrons held in the core, so their moment and levels are left out. Its PAW file is pslibrary's, regenerated with an added f projector that was set by agreement with VASP.", "The gap in r²SCAN is usually too narrow, but the 4f levels that are left out, above all Pr's and Tb's, can really lie inside a wide gap, and make the real one narrower still."], "caution": "The crystal's structure or ground state is in some doubt; see the notes after the results.", "values": {"has_imaginary_modes": false, "highest_frequency_cm-1": 599, "optical_frequencies_at_gamma_cm-1": [108, 108, 201, 207, 207, 233, 434, 434, 444, 469, 473, 473], "highest_longitudinal_frequency_at_gamma_cm-1": 599, "frequencies_at_zone_boundary_cm-1": {"A": [64, 64, 95, 95, 105, 154, 210, 210, 424, 424, 434, 447, 480, 480, 537], "L": [77, 85, 114, 123, 149, 238, 248, 248, 284, 367, 386, 388, 474, 527, 574], "M": [78, 118, 119, 124, 169, 223, 223, 250, 320, 332, 388, 403, 474, 543, 558]}, "dispersion_cm-1": {"(ζ, 0, 0)": {"ζ = 0": [0, 0, 0, 108, 108, 201, 207, 233, 324, 434, 444, 469, 473, 473, 599], "ζ = 1/8*": [31, 38, 70, 109, 120, 196, 214, 243, 314, 407, 429, 439, 473, 518, 592], "ζ = 1/4*": [57, 71, 116, 117, 158, 186, 229, 268, 292, 355, 414, 426, 474, 537, 580], "ζ = 3/8*": [73, 97, 122, 130, 172, 204, 243, 243, 308, 335, 396, 410, 474, 541, 566], "ζ = 1/2": [78, 118, 119, 124, 169, 223, 223, 250, 320, 332, 388, 403, 474, 543, 558]}, "(ζ, ζ, 0)": {"ζ = 0": [0, 0, 0, 108, 108, 201, 207, 233, 324, 434, 444, 469, 473, 473, 599], "ζ = 1/6": [55, 85, 115, 147, 153, 182, 236, 279, 281, 345, 409, 420, 475, 540, 576], "ζ = 1/4*": [77, 103, 123, 163, 165, 195, 246, 250, 303, 344, 391, 397, 482, 541, 556], "ζ = 1/3": [83, 113, 113, 168, 168, 196, 245, 245, 310, 370, 370, 386, 491, 541, 541], "ζ = 1/2": [78, 118, 119, 124, 169, 223, 223, 250, 320, 332, 388, 403, 474, 543, 558]}, "(0, 0, ζ)": {"ζ = 0": [0, 0, 0, 108, 108, 201, 207, 207, 432, 434, 434, 444, 473, 473, 535], "ζ = 1/8*": [22, 22, 32, 106, 106, 196, 208, 208, 430, 430, 433, 444, 476, 476, 535], "ζ = 1/4*": [42, 42, 63, 103, 103, 183, 209, 209, 425, 425, 435, 444, 479, 479, 535], "ζ = 3/8*": [58, 58, 91, 98, 98, 165, 210, 210, 424, 424, 435, 446, 480, 480, 536], "ζ = 1/2": [64, 64, 95, 95, 105, 154, 210, 210, 424, 424, 434, 447, 480, 480, 537]}}, "density_of_states": {"bin_width_cm-1": 40, "percent_of_modes": [0, 6, 14, 9, 8, 8, 9, 4, 4, 9, 7, 6, 2, 8, 5]}, "mean_frequency_cm-1": 286, "mean_frequency_by_element_cm-1": {"Pm": 146, "O": 379}, "debye_temperature_of_the_mean_frequency_K": 548, "widest_gap_cm-1": 0, "zero_point_energy_meV_per_atom": 53.1, "vibrational_free_energy_meV_per_atom": {"50 K": 53, "100 K": 50, "200 K": 38, "298 K": 17, "600 K": -85, "1000 K": -278}, "vibrational_entropy_J_per_K_mol_atoms": {"50 K": 2.1, "100 K": 6.9, "200 K": 16.5, "298 K": 24.1, "600 K": 39.9, "1000 K": 52.2}, "isochoric_heat_capacity_J_per_K_mol_atoms": {"50 K": 4.3, "100 K": 10.1, "200 K": 17.4, "298 K": 20.8, "600 K": 23.7, "1000 K": 24.5}, "isochoric_specific_heat_at_298_K_J_per_g_K": 0.307, "mean_on_site_force_constant_N_per_m": {"Pm": 236, "O": 151}, "rms_displacement_along_one_axis_at_298_K_Å": {"Pm": 0.071, "O": 0.089}, "rms_displacement_along_one_axis_at_0_K_Å": {"Pm": 0.032, "O": 0.058}, "rms_displacement_by_axis_at_298_K_Å": {"Pm": {"c": 0.069, "perpendicular to c": 0.072}, "O": {"c": 0.089, "perpendicular to c": 0.089}}}, "structure": {"cell": {"a": 3.812, "c": 5.983}, "sites": [["Pm", "2d", "1/3", "2/3", 0.2481], ["O", "1a", 0, 0, 0], ["O", "2d", "1/3", "2/3", 0.6455]], "relaxed_in": "r²SCAN", "starting_structure": "a calculated one from the Materials Project"}, "ground_state": {"method": "r²SCAN", "program": "our DFT code", "energy_above_hull_meV_per_atom": 11, "magnetic_order_without_4f_moments": "none"}, "notes_on_the_results": {"notes": ["For the interpolation, each force constant, apart from the dipoles' part, which is summed by Ewald's method, is shared among its pair's periodic images, with weights that fall as the seventh power of their distance, and the shares are then adjusted to meet Born and Huang's conditions of rotational invariance and zero stress. That leaves the modes at the superlattice's own wavevectors as they were calculated.", "The zone's boundary is listed only where a wave doubles the cell. The softest mode there has 93% of its kinetic energy on Pm, and moves the atoms mostly perpendicular to c. Pm moves furthest.", "The spectrum has no gap wider than 6 cm⁻¹.", "The dispersion's lines are in the reciprocal axes of the conventional cell, and run from Γ up to the wave that doubles the primitive cell. A point with * is interpolated, which is least sure for the lowest branches, and can make a real mode imaginary, or an imaginary one real. At ζ = 0 the longitudinal modes have their shift for that direction.", "The remaining notes are on the crystal's structure and ground state.", "The crystal lies 11 meV per atom above another structure of this formula, one from the Materials Project in space group Ia-3."]}, "run_times": {"this_property": ["Our DFT code, r²SCAN single point, 36 runs: from 6 s (5 atoms, 144 k-points) to 32 s (15 atoms, 48 k-points) on 4 vCPUs (AMD EPYC), summing to 13 min.", "Our DFT code, r²SCAN single point, 41 runs (30 atoms, 24 k-points): 15 to 22 s each on 16 vCPUs, summing to 12 min.", "Our DFT code, r²SCAN DFPT permittivity and Born charges with their ground state (5 atoms, 144 k-points, 144-point k-mesh for the field's response in a reduced basis, 864-point k-mesh for the sum of the electric susceptibility): 64 s on 4 vCPUs (AMD EPYC).", "phonopy, phonon spectrum and thermal properties from given force constants (5 atoms): 2 s on 4 vCPUs (AMD EPYC).", "phonopy, phonon spectrum and thermal properties from given force constants (5 atoms): 8 s on 1 vCPU (Intel Xeon).", "phonopy, phonon density of states from given force constants (5 atoms): 3 s on 1 vCPU (Intel Xeon).", "phonopy, phonon dispersion from given force constants (5 atoms): 1 s on 1 vCPU (Intel Xeon).", "Together these used 4.2 vCPU-hours."]}}